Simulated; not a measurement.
{"material": "amorphous InGaZnO₄", "defect": "Zn in place of Ga", "method": "These results are calculated by density functional theory, in the hybrid HSE06 unless a key names another functional. The film is modelled by 6 periodic cells, with no surface, which were chosen from 8 for a low energy and a wide gap. First the learned potential PET-MAD-S 1.6 quenched them from the melt at about 60 K/ps, with springs to keep hot anions from pairing. r²SCAN then aged each by keeping whichever of over 100 local disturbances lowered it, and r²SCAN+rVV10 relaxed it to zero stress. Plain r²SCAN then relaxed its atoms once more. Each site is a random Ga atom of a cell. The film only relaxes about the defect, and isn't melted or annealed with it, so an impurity that was there during growth may be bonded otherwise. Our plane-wave PAW DFT code relaxed each charge at fixed volume and spin, first in r²SCAN (500 eV) from distorted starts and from the neighbouring charges' structures, and then in HSE06 (450 eV) from the best of those, at the k-point (¼, ¼, ¼), with Γ too for the band edges. Spin–orbit coupling and zero-point motion are left out. Charged cells have Kumagai and Oba's correction, and vertical levels that of Gake et al., both in our own code, with the film's dielectric constants from perturbation theory in r²SCAN, at Γ in one to three of its cells.", "known_error": "In our tests, mostly on vacancies, H and main-group guests in oxides and nitrides, a site's thermodynamic level in HSE06 moved by 0.05 eV in VASP at the same structures (root mean square), by 0.2 in a cell four times as large, and by 0.2 with 60% more starts, which moved a mean of six sites by 0.1. Most hardly moved, and a few by 1 eV or more. Those starts moved HSE06's vertical levels by 0.4 eV, and formation energies in both HSE06 and r²SCAN by 0.2, apart from two sites in Si₃N₄. Where we compared them, HSE06's gaps of such cells lay from about 1.5 eV under measured ones (SiO₂ and AlN) to about 1 over (Nb₂O₅), so whether a level near an edge is in a real film's gap isn't settled.", "check_against_measurements": "In HSE06, eleven vertical levels in amorphous oxides were 0.9 eV from measured absorption, photoemission and detrapping energies (root mean square), which misses our bar of 0.6, though an absorption also has the attraction that these leave out. The error in a change was 1.2 eV, against 2.1 for predicting none. HSE06's thermodynamic levels in two silicate glasses failed against redox potentials in melts: under 80% of pairs were in order, and changes were worse than predicting none. A melt compensates each charge and these cells don't, and the errors follow the defect's charge, by about 1 eV for each unit.", "definitions": "A level is the Fermi level at which two relaxed charges are equal in energy, whatever barrier lies between them. A vertical level keeps the atoms of its first charge, and has no attraction between electron and hole. Each method's edges are its own highest filled and lowest empty levels of the same cell with nothing added. They can be tail states, and they and the film's own traps can lie on the miscoordinated atoms that a fast quench leaves. U is the level at which a charge gains an electron less that at which it loses one. It is given only at sites where every carrier is on or beside the defect, and the spin on the Zn changes in both steps with no bond between anions made or broken, so its mean needn't be the difference of the mean levels. A carrier counts as spread if under about half of it lies in a sphere of 15 atoms' volume. So small a cell can't hold a shallow, hydrogen-like state. A state with no unpaired electron is spin-restricted. Each method has its own state of each charge, which is the lowest that it found, except that one with a spread carrier has to be 0.7 eV lower to count, and one with a carrier trapped elsewhere 0.5 eV. Charges that weren't tried can be lower, as the film itself can trap further carriers. A bond is any contact within 0.45 Å of the covalent radii's sum that no third atom bridges at over 80°. Formation energies have the Fermi level at the method's own valence edge, and exchange atoms with hcp Zn and α-Ga. They leave out what the glass itself gained, where undoing the defect shows a gain. If the Zn held all the change, its formal valence would be the charge plus 3. An atom's spin or share is that in its Voronoi cell.", "charges_tried": ["0", "−1"], "site": "1 of 6", "place_angstrom": [4.67, 2.75, 1.48], "bonds_of_the_Ga_that_was_there_in_r2scan": "O at 1.86, O at 1.88, O at 1.90, O at 1.95, O at 2.23 Å", "the_host_cells_atoms_by_number_of_bonds_in_r2scan": {"Ga": {"4": 6, "5": 8, "6": 1}, "In": {"5": 6, "6": 9}, "O": {"2": 1, "3": 20, "4": 38, "5": 1}, "Zn": {"4": 11, "5": 3, "6": 1}}, "structure_before_relaxing_made_from_the_r2scan_host": {"lattice_angstrom": [[10.942, -0.154, -0.306], [-0.154, 10.827, 0.158], [-0.302, 0.157, 10.75]], "positions_angstrom": {"Ga1": [3.92, 10.62, 8.98], "Ga2": [8.18, 0.43, 5.32], "Ga3": [5.01, 9.77, 6.33], "Ga4": [0.41, 10.18, 9.8], "Ga5": [4.98, 7.7, 8.51], "Ga6": [7.88, 6.59, 10.1], "Ga7": [2.89, 10.76, 1.01], "Ga8": [5.82, 5.01, 3.67], "Ga9": [0.45, 5.38, 10.34], "Ga10": [8.26, 3.6, 6.56], "Ga11": [8.92, 6.56, 2.73], "Ga12": [6.26, 7.88, 3.9], "Ga13": [7.44, 6.81, 6.64], "Ga14": [8.37, 9.06, 1.46], "In15": [-0.2, 1.94, 5.29], "In16": [5.55, 2.37, 5.08], "In17": [5.66, 10.84, 2.97], "In18": [5.35, 5.43, 0.11], "In19": [1.69, 7.91, 7.05], "In20": [1.86, 0.28, 6.72], "In21": [2.35, 1.67, 3.27], "In22": [3.07, 6.03, 2.58], "In23": [0.12, 4.09, 2.6], "In24": [2.75, 7.51, -0.29], "In25": [2.45, 4.02, 5.53], "In26": [0.57, 8.9, 2.4], "In27": [7.82, 9.44, 8.82], "In28": [8.68, 3.73, 10.2], "In29": [10.15, 1.23, 0.97], "O30": [9.84, 9.07, 9.24], "O31": [10.08, 5.34, 3.38], "O32": [4.79, 6.64, 4.02], "O33": [7.09, 9.92, 10.76], "O34": [3.82, 6.34, 9.24], "O35": [3.52, 3.52, 7.54], "O36": [9.29, 3.31, 8.1], "O37": [1.39, 9.42, 11.23], "O38": [9.79, 8.13, 3.26], "O39": [4.58, 4.26, 5.17], "O40": [9.6, 5.67, 9.81], "O41": [1.33, 4.12, 9.21], "O42": [6.87, 3.57, 4.03], "O43": [8.33, 0.29, 7.45], "O44": [0.33, 1.56, 7.42], "O45": [2.93, 1.9, 1.26], "O46": [1.66, 6.07, 0.93], "O47": [4.3, 7.04, 1.15], "O48": [4.81, 9.42, 4.46], "O49": [6.53, 3.07, 7.01], "O50": [3.78, 11.0, 7.17], "O51": [2.11, 4.25, 3.4], "O52": [8.77, 2.26, 5.42], "O53": [2.21, -0.34, 2.62], "O54": [9.93, 10.03, 1.48], "O55": [2.04, 1.89, 5.3], "O56": [8.43, 5.36, 6.09], "O57": [6.29, 0.52, 5.81], "O58": [7.02, 4.96, 10.36], "O59": [2.82, 0.84, 9.75], "O60": [5.72, 6.28, 7.21], "O61": [6.14, 7.41, 10.08], "O62": [4.22, 3.69, 10.53], "O63": [6.76, 8.94, 2.45], "O64": [2.45, 5.96, 6.43], "O65": [1.06, 6.87, 9.0], "O66": [7.18, 8.17, 5.47], "O67": [4.83, 4.52, 2.15], "O68": [5.95, 9.24, 7.88], "O69": [6.26, 1.79, 1.43], "O70": [7.18, 6.3, 3.23], "O71": [4.48, 1.68, 3.42], "O72": [1.47, 9.47, 5.53], "O73": [0.13, 1.08, 10.25], "O74": [8.47, 7.42, 11.72], "O75": [7.66, 0.65, 3.5], "O76": [-0.36, 7.47, 6.56], "O77": [9.75, 10.63, 5.23], "O78": [3.97, 8.96, 9.68], "O79": [1.44, 9.65, 8.36], "O80": [11.18, 1.84, 2.84], "O81": [5.44, 1.08, 9.13], "O82": [4.58, 10.18, 1.33], "O83": [0.31, 4.06, 5.92], "O84": [2.0, 7.68, 3.3], "O85": [8.15, 7.33, 8.29], "O86": [9.11, 3.06, 1.6], "O87": [3.84, 8.24, 6.88], "O88": [8.72, 1.49, -0.64], "O89": [0.32, 3.55, 0.58], "Zn90": [0.23, 3.51, 7.78], "Zn91": [1.79, 2.4, -0.31], "Zn92": [9.68, 1.3, 8.42], "Zn93": [5.19, 4.44, 7.19], "Zn94": [7.72, 2.47, 2.73], "Zn95": [6.65, 0.99, 10.67], "Zn96": [2.66, 5.19, 8.29], "Zn97": [6.65, 1.21, 7.69], "Zn98": [10.31, 8.85, 5.02], "Zn99": [5.57, 8.6, 0.63], "Zn100": [10.29, 5.62, 5.32], "Zn101": [4.0, 2.49, 9.1], "Zn102": [2.89, 9.17, 4.14], "Zn103": [4.2, 6.64, 5.83], "Zn104": [10.15, 7.34, 8.29], "Zn105": [4.67, 2.75, 1.48]}}, "gap_in_hse06_ev": 2.77, "gap_in_r2scan_ev": 1.57, "levels": [{"charges": "0/−1", "above_valence_edge_in_hse06_ev": 0.9, "below_conduction_edge_in_hse06_ev": 1.87, "above_valence_edge_in_r2scan_ev": 0.36, "notes_on_hse06": ["Here the spin changes on the atoms beside the Zn, and hardly on the Zn itself."]}], "vertical_levels": [{"from_charge": "0", "to_charge": "−1", "above_valence_edge_in_hse06_ev": 2.05, "below_conduction_edge_in_hse06_ev": 0.72}, {"from_charge": "−1", "to_charge": "0", "above_valence_edge_in_hse06_ev": 0.14, "below_conduction_edge_in_hse06_ev": 2.63}], "states_in_hse06": [{"charge": "0", "unpaired_electrons": 1, "carriers": "on or beside the defect", "lowest_of_the_charges_tried_at_fermi_levels": "below 0.90 eV", "formation_energy_in_r2scan_ev": 2.77, "bonds_of_the_added_Zn": "O at 1.92, O at 1.98, O at 2.03, O at 2.11, O at 2.20 Å", "atoms_with_most_spin": [{"atom": "O62", "spin": 0.83, "from_the_added_atom_angstrom": 2.1, "bonds": "Zn at 1.94, Zn at 2.11, In at 2.21 Å"}], "other_minima": [{"uncorrected_energy_over_this_in_hse06_ev": 0.17, "unpaired_electrons": 1}], "unpaired_electrons_tried_in_either_method": [1], "starts": {"HSE06": 3, "r²SCAN": 10}, "largest_force_ev_per_angstrom": 0.012, "relaxed_positions_of_atoms_that_moved_over_0.15_angstrom": {"O62": [4.38, 3.67, 10.42], "Zn105": [4.63, 2.72, 1.62]}}, {"charge": "−1", "unpaired_electrons": 0, "lowest_of_the_charges_tried_at_fermi_levels": "above 0.90 eV", "formation_energy_in_r2scan_ev": 3.13, "correction_included_in_hse06_ev": 0.17, "bonds_of_the_added_Zn": "O at 1.94, O at 1.96, O at 2.00, O at 2.05 Å", "unpaired_electrons_tried_in_either_method": [0], "starts": {"HSE06": 1, "r²SCAN": 6}, "largest_force_ev_per_angstrom": 0.007, "relaxed_positions_of_atoms_that_moved_over_0.15_angstrom": {"O62": [4.09, 3.79, 10.41], "O71": [4.44, 1.5, 3.59]}}]}